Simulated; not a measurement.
{"formula": "Hf2TiPtN", "space_group": "P4/mmm", "property": "optical response and colour of a metal", "method": {"name": "r²SCAN", "program": "dft", "known_error": "In our tests on 21 metals, its reflectance near 633 nm missed the measured one by 4 percentage points in the median, but by 19 to 28 in copper, TiN and AuAl₂, and in an earlier test by 38 in VN."}, "notes": ["The spectrum is that of independent particles, without local fields or spin–orbit coupling. The free electrons' damping isn't calculated, but taken as 0.1 eV. The transitions between bands are smeared by 0.1 eV, and their lifetimes, which would smooth peaks and dips, are left out.", "A reflectance is a flat surface's at normal incidence, and the colour is that of its mirror reflection in daylight. They and ε are means over polarisations. The film is free-standing and has that mean ε, and the sunlight is AM1.5G. The sphere is far smaller than the wavelength, and a value for a range is a mean over photon energy.", "These are the figures of the magnetic order that is given, and can change much with that order. The plasma energy and colour can be far off if the moments are false.", "The lowest plasmon is taken as the first energy at which ε₁ rises through zero with an ε₂ under 2, or under 5 if that zero is sharp. The strongest peak of energy loss can lie far higher. Over 8 eV ε₁ often grazes zero, so the plasmon can be many eV wide, and another zero could have counted. Its energy hasn't been tested against measurement."], "caution": "The crystal's structure or ground state is in some doubt; see the notes after the results.", "values": {"unscreened_plasma_energy_of_free_electrons_eV": 3.23, "polarisation_of_plasmon_and_onset": "none, as they are those of the mean ε", "lowest_plasmon_eV": 13.49, "interband_onset_eV": null, "reflectance_percent": {"450 nm": 48, "550 nm": 46, "633 nm": 51, "650 nm": 52}, "permittivity_at_633_nm": {"ε1": 2.4, "ε2": 18}, "interband_ε2": {"0.5 eV": 35, "0.75 eV": 22, "1 eV": 26, "1.25 eV": 24, "1.5 eV": 22, "2 eV": 17, "3 eV": 12, "5 eV": 9.9}, "colour_CIELAB": {"L*": 74, "a*": 2, "b*": 0, "C*": 2}, "sunlight_absorbed_by_an_opaque_piece_percent": 48, "daylight_through_a_10_nm_film_percent": 27, "width_of_hyperbolic_range_eV": 0.0, "absorption_of_a_small_sphere_in_water_um2_per_um3": {"400 to 700 nm": 15, "700 to 1350 nm": 5.0}, "mean_interband_ε2_from_800_to_2500_nm": 25}, "structure": {"cell": {"a": 4.359, "c": 4.096}, "sites": [["Hf", "2e", 0, 0.5, 0.5], ["Ti", "1a", 0, 0, 0], ["Pt", "1c", 0.5, 0.5, 0], ["N", "1b", 0, 0, 0.5]], "relaxed_in": "r²SCAN", "starting_structure": "a calculated one from the Alexandria database"}, "ground_state": {"method": "r²SCAN", "program": "dft", "energy_above_hull_meV_per_atom": 98, "magnetic_order": "antiferromagnetic", "kind_of_order_is_decided_in_this_method": false}, "notes_on_the_results": {"notes": ["The mean ε₁ first rises through zero at 0.72 eV, but with an ε₂ of 25 that is too damped to count as a plasmon. The lowest zero that is sharp, or has little loss, is the plasmon at 13.49 eV.", "Up to 8 eV, the mean ε₂ of the transitions between bands has a local peak of 10 at 5.6 eV. It is already over 1 at 0.3 eV, the lowest energy that is looked at, so no onset is given. A clear window, in which it stays under 1 just above the plasmon, is looked for only where the plasmon lies under 5 eV.", "At 633 nm, by axis, ε is 5.3 + 20i across c and −3.3 + 14i along c. Depending on the polarisation, it reflects 50% across c and 53% along c, a contrast of 3 points.", "Between 0.5 and 5 eV, a small sphere of it in water absorbs with its most prominent peak at 4.16 eV, where its cross-section for each volume is 38 μm² per μm³ and ε is 1.6 + 8.0i for the polarisation that absorbs most. The sphere's plasmon needs ε₁ near −3.5 and a small ε₂.", "From 2.76 eV to 3.25 eV, ε₁ is negative for one polarisation and positive for another, and that is the widest of several such stretches. But to count as hyperbolic it has to be larger in size than ε₂ in both, and no such range is 0.05 eV wide. Within that stretch it comes nearest at 3.00 eV, where ε is 2.2 + 12i across c and −2.0 + 11i along c.", "The remaining notes are on the crystal's structure and ground state.", "The magnetic order is undecided, since the lowest states are too close to rank with confidence. Only some starts reach its moments, and DFT often gives such a metal moments that the real one lacks, so this one's may not be real.", "Spin–orbit coupling takes the ground state's density of states at the Fermi level from 0.42 to 0.52 per eV per atom."]}, "run_times": {"this_property": ["r²SCAN single point with independent-particle optics (10 atoms, 600 k-points, 176 bands, k·p interpolation between the k-points, spin-polarised): 1.8 min on 16 vCPUs (AMD EPYC)."]}}